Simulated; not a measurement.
{"formula": "PmO(OH)", "space_group": "P2_1/m", "property": "relaxed structure and formation energy", "method": {"name": "r²SCAN", "program": "our DFT code", "known_error": "On compounds of trivalent lanthanides with 4f in the core in our tests, it missed measured volumes by 1.5% and five formation enthalpies by 0.1 eV per atom on average. Its competing phases and elements may have used any of our builds. Put on one zero, their energies agreed within 0.13 meV per atom in nine of ten, but about one magnetic run in fifty ended in another state."}, "notes": ["A learned potential took the relaxation's first steps, and DFT finished it. No distortion of lower symmetry was looked for, except any that an order of spins or orbitals brings, so the crystal may be unstable against one.", "The hull is built from a list of measured and predicted phases of these elements, in the same method. Most of those were relaxed by a learned potential and then loosely by DFT, which in a few left the potential's cell as it was.", "The density takes Pm's mass number as 145.", "The formation energy leaves out zero-point energy, which matters with so much hydrogen.", "A label such as O1 counts that element's sites, in the structure's order.", "The formation energy is relative to double hcp Pm, O₂ molecules and H₂ molecules.", "Pm is calculated as trivalent, with its 4f electrons held in the core, so their moment and levels are left out. Its PAW file is pslibrary's, regenerated with an added f projector that was set by agreement with VASP.", "Holding 4f in the core leaves false steps in formation energy from one lanthanide to the next. In our tests against measurement, and relative to La₂O₃, the sesquioxides in plain r²SCAN are bound too weakly by 0.4 eV for each Pr, 0.25 for Nd and 0.1 for Sm, and too strongly by up to 0.1 for Tb to Er and 0.2 for Tm. Gd's and Lu's, with 4f in the valence, are 0.15 and 0.2 too weak on that scale. The steps are smaller in alloys. The energy above the hull mostly cancels these steps. A frozen 4f shell overstates the lanthanides' contraction. In our r²SCAN tests against measured cells, insulators' volumes were typically 2% too large with Pr or Nd and 1 to 2% too small with Dy to Tm, against 0.5% too large with Y, La or Lu.", "Promethium has no stable isotope, so this crystal is radioactive.", "The gap in r²SCAN is usually too narrow, but the 4f levels that are left out, above all Pr's and Tb's, can really lie inside a wide gap, and make the real one narrower still."], "caution": "Some of these results are doubtful; see the notes after them.", "structure": {"cell": {"a": 4.4, "b": 3.796, "c": 6.206, "beta": 108.57}, "sites": [["Pm", "2e", 0.1667, 0.25, 0.3091], ["O", "2e", 0.7367, 0.25, 0.4554], ["O", "2e", 0.7462, 0.25, 0.9388], ["H", "2e", 0.5227, 0.25, 0.9267]], "relaxed_in": "r²SCAN", "before_relaxation": {"source": "a calculated one from the Alexandria database", "space_group": "P2_1/m", "cell": {"a": 4.428, "b": 3.814, "c": 6.239, "beta": 108.63}, "sites": [["Pm", "2e", 0.1666, 0.25, 0.31], ["O", "2e", 0.7372, 0.25, 0.456], ["O", "2e", 0.7482, 0.25, 0.9395], ["H", "2e", 0.5242, 0.25, 0.9293]]}}, "values": {"formation_energy_eV_per_atom": -2.774, "energy_above_hull_meV_per_atom": 0, "band_gap_eV": 4.44, "gap_is_direct": false, "least_direct_gap_eV": 4.56, "density_g_per_cm3": 6.01, "volume_Å3_per_atom": 12.28, "magnetic_order_without_4f_moments": "none", "dimensions_of_bonding": 3, "is_polar": false, "nearest_neighbours_Å": {"O–H": 0.96, "Pm–O": 2.34}, "neighbours": {"Pm": "7 O at 2.34 to 2.55 Å", "O1": "4 Pm (1 at 2.34, 2 at 2.35 and 1 at 2.38 Å)", "O2": "1 H at 0.96 Å and 3 Pm (1 at 2.45 and 2 at 2.55 Å)", "H": "1 O at 0.96 Å, facing 2 O at 2.52 Å (O–H···O 123°)"}, "shortest_distances_of_other_pairs_Å": {"Pm–Pm": 3.66}, "lowest_mixture_of_other_formulas": [{"formula": "Pm(OH)3", "space_group": "P6_3/m", "share_of_atoms": 0.583, "formation_energy_eV_per_atom": -2.083, "structure_is_by_analogy": true}, {"formula": "Pm2O3", "space_group": "Ia-3", "share_of_atoms": 0.417, "formation_energy_eV_per_atom": -3.675, "structure_is_from": "the Materials Project"}], "energy_above_that_mixture_meV_per_atom": -27}, "notes_on_the_results": {"notes": ["Through its 7 O, Pm shares edges with 8 Pm, and corners with 2 Pm.", "Another structure of this formula, one built by analogy with a form of NdO₂H, in space group P2_1, is level with the crystal, and has nearly the same volume.", "The relaxed crystal is itself among the listed phases, one built by analogy with a form of SmO₂H.", "No moments survive from a start with parallel spins.", "The band gap is indirect, from the zone-boundary point k = (0, 0, 0.5) to Γ. The least direct gap lies at Γ. Here k is in the reciprocal axes of the conventional cell."]}, "run_times": {"relaxation_and_ground_state": ["The learned potential PET-OMat, first guess at the structure, which DFT may not use (8 atoms): 7 s on 4 vCPUs (AMD EPYC).", "Our DFT code, r²SCAN single point, 2 runs (8 atoms): 8 s (90 k-points, spin-polarised) and 18 s (350 k-points) on 4 vCPUs (Intel Xeon).", "Our DFT code, r²SCAN relaxation (8 atoms, 90 k-points, 7 steps): 13 s on 4 vCPUs (Intel Xeon).", "Our DFT code, r²SCAN single point with band energies, 2 runs (8 atoms, 90 k-points): 7 s (bands at 27 k-points) and 10 s (bands at 192 k-points) on 4 vCPUs (Intel Xeon).", "Together these used 4.2 vCPU-minutes."]}}